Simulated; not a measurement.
{"formula": "Sr2Cu(PO4)2", "space_group": "C2/m", "property": "effective masses", "method": {"name": "r²SCAN without spin–orbit coupling or phonons, as the bare bands' conductivity masses, averaged over each edge's carriers at 300 K", "program": "The DFT code and BoltzTraP2 26.3.1"}, "notes": ["A carrier's mass is the harmonic mean over directions.", "The distance to the next band is the least at one k-point, among the states within 0.1 eV of the edge.", "The masses are averaged over magnetic domains.", "The moments are held in their order, which a real crystal may have lost at 300 K. Another order, even of nearly the same energy, can halve or double a heavy mass.", "Values are capped at 50 mₑ. A heavier mass is only rough, and the interpolation's noise can make it far too light.", "The remaining notes are on the crystal's structure and ground state.", "r²SCAN can choose the wrong magnetic order, or give one to a crystal that really has none."], "caution": "Some of these results are doubtful; see the notes after them.", "structure": {"cell": {"a": 11.536, "b": 5.081, "c": 6.579, "beta": 106.51}, "sites": [["Sr", "4i", 0.3286, 0, 0.2837], ["Cu", "2a", 0, 0, 0], ["P", "4i", 0.3576, 0, 0.7913], ["O", "4i", 0.2289, 0, 0.6401], ["O", "4i", 0.451, 0, 0.6695], ["O", "8j", 0.1301, 0.2546, 0.0612]], "relaxed_in": "r²SCAN", "starting_structure": "a calculated one from the Materials Project"}, "values": {"electron_mass_mₑ": 13, "electron_masses_by_direction_mₑ": {"along b": 6.2, "at 3° from a": 14, "at 3° from the normal to the ab plane": "over 50"}, "electron_density_of_states_mass_mₑ": 11, "effective_density_of_conduction_states_at_300_K_per_cm3": 8.8e+20, "distance_to_the_next_conduction_band_of_its_spin_eV": 2.84, "hole_mass_mₑ": 9.5, "hole_masses_by_direction_mₑ": {"at 5° from a": 5.2, "along b": 11, "at 5° from the normal to the ab plane": 30}, "hole_density_of_states_mass_mₑ": 9.6, "effective_density_of_valence_states_at_300_K_per_cm3": 7.5e+20, "distance_to_the_next_valence_band_of_its_spin_eV": 0.44}, "ground_state": {"method": "r²SCAN", "program": "dft", "energy_above_hull_meV_per_atom": 0, "magnetic_order": "antiferromagnetic"}, "notes_on_the_results": {"notes": ["Electrons: 6.21 mₑ along b, 14.0 at 3° from a and 210 at 3° from the normal to the ab plane, with a harmonic mean of 12.6. Their density-of-states mass, with all bands and valleys, is 10.7 mₑ. At the edge's own wavevector, the next band of its spin lies 4.09 eV higher. Among the states within 0.1 eV of the edge, that vertical distance falls to about 2.84 eV.", "The gap of these bands, 1.88 eV, is well under HSE06's, 4.19, but HSE06 can overstate the gaps of such compounds, so either may be the nearer.", "The magnetic cell is twice as large as the crystal's primitive cell. That folds the bands, so the next band can be the same one, brought from another wavevector.", "The remaining notes are on the crystal's structure and ground state.", "Without a U, the gap in r²SCAN of a compound with moments on an open d shell can be several times too narrow."], "on_the_method": {"known_error": "We have no test on magnets or on bands as narrow as its electrons' and holes', whose masses depend strongly on the functional, and whose real carriers often hop as small polarons."}}, "run_times": {"this_property": ["r²SCAN single point with band energies, 5 runs (26 atoms, 120 k-points, spin-polarised): from 38 s (bands at 85 k-points) to 2.0 min (bands at 320 k-points) on 16 vCPUs, summing to 6.2 min.", "BoltzTraP2, band interpolation and Boltzmann transport (26 atoms, 4 bands, 350 irreducible k-points): 3 s on 4 vCPUs (Intel Xeon).", "Together these used 99 vCPU-minutes."]}}